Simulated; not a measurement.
{"formula": "PbZrO3", "space_group": "Pm-3m", "property": "Raman spectrum", "method": {"name": "harmonic modes at Γ, from force constants and Born charges by perturbation theory in r²SCAN", "program": "The DFT code, with our own scripts for the modes and their symmetries", "known_error": "In our tests on 40 insulators, half of 110 measured Raman lines were met within 1.4%, and nine in ten within 7%; none of those crystals had an imaginary mode at Γ."}, "notes": ["The vibrations are calculated without spin–orbit coupling, which can shift them with such heavy atoms.", "The remaining notes are on the crystal's structure and ground state.", "The gap in r²SCAN is typically 20 to 30% too narrow, by our tests.", "With spin–orbit coupling a gap in r²SCAN is usually too narrow, so it needn't be nearer the real one than the gap without."], "caution": "Some of these results are doubtful; see the notes after them.", "structure": {"cell": {"a": 4.16}, "sites": [["Pb", "1a", 0, 0, 0], ["Zr", "1b", 0.5, 0.5, 0.5], ["O", "3c", 0, 0.5, 0.5]], "relaxed_in": "r²SCAN", "starting_structure": "a calculated one from the Materials Project"}, "values": {"lines_allowed_by_symmetry": 0, "strongest_line_cm-1": null, "strongest_line_percent_of_area": null, "strongest_line_efficiency_1e-9_per_cm_per_sr": null, "total_efficiency_1e-9_per_cm_per_sr": null, "lines": [], "optical_modes_by_where_symmetry_allows_them": {"infrared": "3T1u", "neither Raman nor infrared": "T2u"}, "mean_electronic_permittivity": 6.18}, "measured": ["Measured on PbZrO3 (Pbam): electronic permittivity 4.8."], "ground_state": {"method": "r²SCAN", "program": "dft", "energy_above_hull_meV_per_atom": 92, "magnetic_order": "none"}, "notes_on_the_results": {"notes": ["There is no first-order Raman line. Weaker scattering by pairs of phonons isn't calculated.", "No strongest line or area counts as a value, since the structure is unstable as calculated.", "An imaginary frequency means that in r²SCAN the crystal would distort along that vibration. Moving the atoms along the vibration at 135i cm⁻¹ would lower the space group to P4mm, R3m or Amm2, or further, depending on how its components are combined.", "An imaginary mode, T1u at 135i cm⁻¹, isn't Raman-active, and so isn't among the lines.", "Its harmonic spectrum, by frozen waves, has a mode of 181i cm⁻¹ at R, so the crystal may distort at 0 K, and all of this is for the undistorted structure.", "The remaining notes are on the crystal's structure and ground state.", "Another structure of this formula, a measured one (COD 2003071) in space group Pbam, lies 58 meV per atom below the crystal."]}, "run_times": {"this_property": ["r²SCAN DFPT Γ-point phonons, permittivity and Born charges with their ground state (5 atoms, 256 k-points, further k-points of its own for the field's response): 20 s on 4 vCPUs (Intel Xeon)."]}}